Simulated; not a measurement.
{"formula": "Ca3La2Sb3O14", "space_group": "C2/m", "property": "band gap", "method": {"name": "HSE06, without phonons or spin–orbit coupling", "program": "dft", "known_error": "In our tests HSE06 and r²SCAN disagreed on which magnets are half-metals, as on Co₂MnSi and Co₂FeSi, and we have no test of one spin's gap against measurement."}, "notes": ["HSE06 exaggerates a metal's splitting of the spins, and can make a half-metal of one that really has no such gap, or no moments.", "The calculation keeps the crystal's symmetry, so it could miss a gap that needs orbitals or charges to order, or atoms to pair.", "The remaining notes are on the crystal's structure and ground state.", "Without a U, r²SCAN can turn an insulating oxide or halide with moments into a metal.", "r²SCAN can give a metal moments that are too large, or that the real one lacks, and can choose the wrong order."], "caution": "The crystal's structure or ground state is in some doubt; see the notes after the results.", "structure": {"cell": {"a": 12.985, "b": 7.565, "c": 7.495, "beta": 125.04}, "sites": [["Ca", "2a", 0, 0, 0], ["Ca", "2b", 0, 0.5, 0], ["Ca", "2c", 0, 0, 0.5], ["La", "4f", 0.25, 0.25, 0.5], ["Sb", "2d", 0, 0.5, 0.5], ["Sb", "4e", 0.25, 0.25, 0], ["O", "4i", 0.1225, 0, 0.3785], ["O", "4i", 0.1917, 0, 0.906], ["O", "4i", 0.4078, 0, 0.634], ["O", "8j", 0.1151, 0.3006, 0.6838], ["O", "8j", 0.1355, 0.2628, 0.0874]], "relaxed_in": "r²SCAN", "starting_structure": "a calculated one from the Materials Project"}, "values": {"band_gap_eV": 0.0, "gap_of_one_spin_eV": 4.47, "sizes_of_the_largest_moments_within_atomic_spheres_μB": {"O": 0.3}}, "ground_state": {"method": "r²SCAN", "program": "dft", "energy_above_hull_meV_per_atom": 47, "band_gap_eV": 0.0, "band_gap_with_spin_orbit_eV": 0.0, "magnetic_order": "ferromagnetic", "kind_of_order_is_decided_in_this_method": false}, "notes_on_the_results": {"notes": ["It is a half-metal in HSE06: the majority spin has a gap of 4.47 eV, with the Fermi level about 0.3 eV above the gap's lower edge.", "In r²SCAN it is a half-metal too.", "The remaining notes are on the crystal's structure and ground state.", "The magnetic order is undecided, since the lowest states are too close to rank with confidence.", "The ground state's Fermi level lies about 0.3 eV below a gap of about 3.1 eV, with 1 hole between them for every 22 atoms. A functional without exact exchange, or a high symmetry, can spread out a carrier that the real crystal traps."]}, "run_times": {"this_property": ["HSE06 single point with band energies (22 atoms, 60 k-points, bands at 10 k-points, spin-polarised): 14 min on 16 vCPUs (AMD EPYC)."]}}